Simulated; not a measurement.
{"formula": "ZnAl2Se2S2", "space_group": "C2", "property": "surface energy and band edges", "of": {"face": "(0 0 1)", "terminations": ["AlSe2, with ZnAlS2 at 1.95 Å beneath it as cut", "ZnAlS2, with AlSe2 at 1.95 Å beneath it as cut"]}, "method": {"name": "r²SCAN on a slab", "program": "dft"}, "notes": ["The cut breaks 2.5 Al–S (2.27 Å), 2.5 Al–Se (2.39 Å) and 2.5 Zn–Se (2.46 Å) bonds per nm², for the two new faces together.", "The slab's two sides differ, so its energy and stress are their means, and any pair of numbers is in the order of the terminations.", "The slab is bare and stoichiometric. A learned potential (PET-OMat) chose its cut.", "The remaining notes are on the crystal's structure and ground state.", "The gap in r²SCAN is typically 20 to 30% too narrow, by our tests."], "caution": "Some of these results are doubtful; see the notes after them.", "values": {"mean_surface_energy_J_per_m2": null, "ionisation_energy_eV": null, "electron_affinity_eV": null}, "structure": {"cell": {"a": 7.628, "b": 10.602, "c": 5.439, "beta": 134.18}, "sites": [["Zn", "2a", 0, 0, 0], ["Al", "2a", 0, 0.4998, 0], ["Al", "2b", 0, 0.7402, 0.5], ["Se", "4c", 0.2345, 0.3641, 0.4903], ["S", "4c", 0.2372, 0.624, 0.9884]], "relaxed_in": "r²SCAN", "starting_structure": "a calculated one from the Materials Project", "slab": {"atoms": 42, "thickness_A": 23.4, "surface_cell": {"a": 6.53, "b": 6.53, "gamma": 108.5}}}, "ground_state": {"method": "r²SCAN", "program": "dft", "energy_above_hull_meV_per_atom": 9, "magnetic_order": "none"}, "notes_on_the_results": {"notes": ["As cut, the slab has an electric field inside, from a polar cut or from charge that passes between its sides, and it wasn't relaxed. Another termination of this face needn't have one. Such a field tilts a slab's levels, and makes its energy depend on its thickness. So its figures are unreliable, and none is given as a value.", "The remaining notes are on the crystal's structure and ground state.", "Learned potentials relaxed some other structures of this formula and put them higher, and DFT didn't calculate them, so one may still be lower."], "on_the_method": {"known_error": "None applies, since it gives no value."}}, "run_times": {"this_property": ["The learned potential PET-OMat, first guess at the structure, which DFT may not use (7 atoms): 10 s on 4 vCPUs (Intel Xeon).", "The learned potential PET-OMat, screening and relaxations of candidate slabs, 5 runs (at most 128 atoms): from 47 s (1 face) to 4.2 min (14 faces) on 16 vCPUs (AMD EPYC), summing to 8.9 min.", "r²SCAN single point, 16 runs: from 13 s (56 atoms, 4 k-points, cell with vacuum) to 2.5 min (42 atoms, 81 k-points, cell with vacuum) on 16 vCPUs, summing to 13 min.", "r²SCAN single point, 6 runs: from 6 s (7 atoms, 80 k-points) to 20 s (14 atoms, 42 k-points) on 4 vCPUs (AMD EPYC), summing to 80 s.", "r²SCAN relaxation in a fixed cell (28 atoms, 6 k-points, cell with vacuum, 5 steps): 38 s on 4 vCPUs (AMD EPYC 9R45).", "r²SCAN single point, 2 runs: 8 s (7 atoms, 72 k-points) and 39 s (28 atoms, 8 k-points, cell with vacuum) on 4 vCPUs (AMD EPYC 9R45).", "r²SCAN relaxation in a fixed cell, 3 runs (6 k-points, cell with vacuum): from 23 s (42 atoms, 6 steps) to 89 s (84 atoms, 7 steps) on 16 vCPUs (AMD EPYC), summing to 2.5 min.", "r²SCAN single point with band energies, 2 runs (cell with vacuum): 49 s (42 atoms, 8 k-points, bands at 18 k-points) and 1.9 min (84 atoms, 6 k-points, bands at 14 k-points) on 16 vCPUs (AMD EPYC).", "r²SCAN single point with band energies, 2 runs (7 atoms, bands at 1 k-point): 6 s (48 k-points) and 7 s (32 k-points) on 4 vCPUs.", "HSE06 single point with band energies (7 atoms, 32 k-points, bands at 1 k-point): 13 s on 16 vCPUs (AMD EPYC).", "HSE06 single point, 2 runs (cell with vacuum): 60 s (28 atoms, 6 k-points) and 94 s (56 atoms, 4 k-points) on 16 vCPUs (AMD EPYC).", "Together these used 8.2 vCPU-hours.", "These runs were for 6 cuts of its faces together."]}}